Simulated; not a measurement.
{"property": "hyperfine couplings of a paramagnetic defect, as ESR and ENDOR would see them", "host": "wurtzite AlN", "formula": "AlN", "defect": "Cd on a site of Al", "symbol": "Cd_Al", "charge": 1, "spin_S": "1", "method": "Every coupling is calculated by DFT, and not measured, in the plane-wave PAW program VASP 6.6.1 (a patched build), with the tensors as in Szász, Hornos, Marsman and Gali (Phys. Rev. B 88, 075202). Each is under its method's name: the screened hybrid HSE06; DD-PBE0, an unscreened hybrid with a share of 1/ε∞ = 0.236 of exact exchange (with ε∞ from r²SCAN in our DFT code); the meta-GGA r²SCAN; or the GGA PBEsol. With less exact exchange a trapped carrier tends to spread further. The cell has 160 sites, on r²SCAN's lattice from our DFT code, with the Γ point alone, a cutoff of 400 eV and the PAW files Al_GW, Cd_GW and N. The starting structure and the spin came from an earlier search over sites, shapes and spins, in r²SCAN and HSE06 in our DFT code. HSE06 relaxed it at that spin, aiming at forces under 0.05 eV/Å. Each method was then made self-consistent at that one structure and spin, from HSE06's orbitals. To show the one k-point's error, which is probably smaller in the hybrids, PBEsol was also run on a 2×2×2 Monkhorst–Pack mesh. The contact term includes VASP's perturbative term for the core's polarisation at N, which VASP finds with a GGA's potential in every method. It leaves out the frozen core's polarisation at Al and Cd. No zero-field splitting is given, since this method can't give one for spins on heavier atoms or on separate anions. The calculation is scalar-relativistic, with no spin–orbit coupling, and so has no g shift and no orbital term. It has no vibrations either. Nuclear spins, moments and abundances are from EasySpin's table, after Stone (IAEA INDC(NDS)-0658 and 0650).", "lab_check": "For nuclei other than transition-metal guests' own, the method passed its check against 73 measured couplings of 45 centres: HSE06's median error in a coupling's size was 7%, with 65 within 30%. DD-PBE0's was 7%, r²SCAN's 10% and PBEsol's 19%. HSE06's median error in 16 measured quadrupole couplings' sizes was 8%, and 58 of 71 centres had the point group of their source's model. Signs weren't checked, and many of the measured values were read from abstracts or from others' tables. Another 8 measured centres have no finished calculation.", "known_error": "In tests in HSE06 on a few centres, the largest coupling of the atom with the most spin changed by up to 7% in a cell twice as large (5 centres, in SiC, AlN, Si₃N₄ and HfO₂), by up to 3% with a higher cutoff and finer grids (9 centres), and by under 1% when relaxed further (10). In the first two of those tests, weaker couplings changed by up to 11% and 6%. All of those were at the Γ point. For five more centres in smaller cells of InGaZnO₄, In₂O₃ and ZnO, three of them at a mean-value point, the higher cutoff and finer grids changed none by over 4%. In narrower gaps the spin reaches further, and the errors are larger: for Se⁺ in Si, in PBEsol, 512 sites on a mesh changed the nearest Si's coupling by about 20%, and a weaker one by over a factor of two. Each PAW file was tested on a few small radicals or free ions, against all-electron X2C in PySCF in the same functional, with the coupling's operator by our own code. Each isotope below has VASP's error in a for the worst test with s-like spin, and for the worst with pure p or d spin, whose a comes from polarisation alone, where there was such a test. Those errors are percentages of the all-electron HSE06 value, and a positive one lies on the side away from zero. With p or d spin, much of r²SCAN's and PBEsol's difference from HSE06 in a is this error in the core's treatment, so b and the atoms' spins compare the functionals more fairly. The field gradients weren't tested in that way. Quadrupole couplings of B, Zn, Ga, Ge and In may be somewhat off. Searching 61 defects again, with three times the random moves, found a lower state at 7 of their 183 stable charges (4%).", "definitions": "Couplings are for H = S·A·I, with the state's whole spin S, and include the sign of the isotope's magnetic moment. The isotropic part a is the contact term. The axial part b is half of the dipolar principal value of largest size, so an axial tensor has a + 2b along its axis and a − b across it. At g = 2, 28.0 MHz splits a line by 1 mT. Vzz is the electric field gradient's principal value of largest size, and η is |Vxx − Vyy|/|Vzz|. In the methods other than HSE06, b and Vzz are from the principal values whose axes lie nearest to HSE06's. An atom's spin is the net spin, in electrons, of all the space that is nearer to it than to any other atom, so a vacancy's is shared among its neighbours. The parts by angular momentum are those within its PAW sphere, which misses much of a diffuse orbital and can take in some of a neighbour's. Places are in Å from the defect's middle. They and the axes are in the Cartesian frame of the primitive cell below. A small v is a vacancy.", "notes": ["The quadrupole coupling of Al may be somewhat too small, through its PAW file."], "structure_in_HSE06": {"in_words": "One Cd lies on a 4-fold site of Al, with 4 N at 2.08 to 2.23 Å.", "atoms_as_element_x_y_z_spin": ["Cd 0.00 0.00 0.00 0.10", "N -0.07 2.00 -0.58 0.08", "N 1.71 -1.10 -0.58 0.30", "N -1.82 -1.09 -0.60 0.55", "N -0.04 -0.06 2.23 0.55"]}, "spin_on_all_atoms_by_element": {"HSE06": {"Al": -0.01, "Cd": 0.1, "N": 1.91}, "DD-PBE0": {"Al": 0.0, "Cd": 0.1, "N": 1.9}, "r²SCAN": {"Al": 0.0, "Cd": 0.11, "N": 1.89}, "PBEsol": {"Al": 0.05, "Cd": 0.12, "N": 1.83}, "PBEsol on the mesh": {"Al": 0.05, "Cd": 0.12, "N": 1.82}}, "isotopes": {"¹¹¹Cd": {"I": "1/2", "γ/2π_MHz/T": -9.069, "natural_abundance_percent": 12.8, "tests_on_radicals": {"with s-like spin": {"all_electron_a_in_HSE06_MHz": -3658, "VASP's_error_percent": {"HSE06": -2, "r²SCAN": -4, "PBEsol": 2}}, "VASP's_error_in_b_in_HSE06_percent": 3}}, "¹⁴N": {"I": "1", "γ/2π_MHz/T": 3.078, "Q_barn": 0.02044, "natural_abundance_percent": 99.632, "tests_on_radicals": {"with s-like spin": {"all_electron_a_in_HSE06_MHz": 127, "VASP's_error_percent": {"HSE06": 2, "r²SCAN": 13, "PBEsol": 5}}, "with pure p spin": {"all_electron_a_in_HSE06_MHz": 26.2, "VASP's_error_percent": {"HSE06": 6, "r²SCAN": 67, "PBEsol": 22}}, "VASP's_error_in_b_in_HSE06_percent": 3}}, "²⁷Al": {"I": "5/2", "γ/2π_MHz/T": 11.103, "Q_barn": 0.1466, "natural_abundance_percent": 100.0, "tests_on_radicals": {"with s-like spin": {"all_electron_a_in_HSE06_MHz": 640, "VASP's_error_percent": {"HSE06": -1, "r²SCAN": -5, "PBEsol": 0}}, "with pure p spin": {"all_electron_a_in_HSE06_MHz": -118, "VASP's_error_percent": {"HSE06": 4, "r²SCAN": 11, "PBEsol": -4}}, "VASP's_error_in_b_in_HSE06_percent": 0}}}, "about_the_shells": "No symmetry was imposed on the runs. The approximate point group has those of the crystal's operations that keep the nearby atoms within 0.07 Å (0.2 Å in a flexible network, if its bonds match), and the main spins and their couplings within 15%, in HSE06 or on a mesh if one was run. Spins and tensors are averaged over it, since the supercell and its k-point often have less symmetry than the defect. Where they split like nuclei by more than that, the group found is too low. A shell is the nuclei of one element that lie about as far from the defect's middle and whose principal values match within about 5% of the largest, by symmetry or by chance. Its values are their mean, and its place, neighbours and axis are those of one of them. Only the defect's own atoms, those with the most spin and the most strongly coupled are given, and none that lies nearly as close to the defect's image in the next cell. The values are for one frozen structure, whose spin can be gathered on fewer atoms than ESR finds. A real centre that hops or tunnels between like distortions shows their average, and one on another of the host's sites may differ.", "approximate_point_group": "C1", "shells": [{"nucleus": "¹¹¹Cd", "count": 1, "role": "the defect's own", "place_Å": "0.00 0.00 0.00", "from_the_nearest_atom_with_the_most_spin_Å": 2.2, "neighbours": "4 N at 2.08 to 2.23 Å", "spin_on_each_atom": {"HSE06": 0.1, "DD-PBE0": 0.102, "r²SCAN": 0.108, "PBEsol": 0.118, "PBEsol on the mesh": 0.122}, "spin_in_its_sphere_in_HSE06": {"s": -0.039, "p": 0.069, "d": 0.094, "f": 0.007}, "isotropic_a_MHz": {"HSE06": 523, "DD-PBE0": 516, "r²SCAN": 379, "PBEsol": 179, "PBEsol on the mesh": 183}, "axial_b_MHz": {"HSE06": 26.0, "DD-PBE0": 25.9, "r²SCAN": 21.5, "PBEsol": 18.1, "PBEsol on the mesh": 17.8}, "principal_values_in_HSE06_MHz": [575, 500, 494], "axis_of_b_in_HSE06": "-0.21 0.97 -0.15"}, {"nucleus": "¹⁴N", "count": 2, "role": "the one with the most spin in HSE06", "place_Å": "-1.82 -1.09 -0.60", "neighbours": "3 Al at 1.89 to 1.92 Å and 1 Cd at 2.20 Å", "spin_on_each_atom": {"HSE06": 0.547, "DD-PBE0": 0.545, "r²SCAN": 0.486, "PBEsol": 0.389, "PBEsol on the mesh": 0.401}, "spin_in_its_sphere_in_HSE06": {"s": 0.012, "p": 0.368}, "isotropic_a_MHz": {"HSE06": 6.83, "DD-PBE0": 6.49, "r²SCAN": 13.8, "PBEsol": 4.37, "PBEsol on the mesh": 4.55}, "core's_part_of_a_in_HSE06_MHz": -13.4, "axial_b_MHz": {"HSE06": 13.0, "DD-PBE0": 12.9, "r²SCAN": 11.7, "PBEsol": 8.59, "PBEsol on the mesh": 9.01}, "principal_values_in_HSE06_MHz": [32.8, -6.64, -5.7], "axis_of_b_in_HSE06": "0.87 0.39 0.32", "quadrupole_coupling_eQVzz/h_MHz": {"HSE06": 5.06, "DD-PBE0": 5.04, "r²SCAN": 4.48, "PBEsol": 3.61, "PBEsol on the mesh": 3.76}, "η_in_HSE06": 0.04}, {"nucleus": "¹⁴N", "count": 1, "place_Å": "1.71 -1.10 -0.58", "from_the_nearest_atom_with_the_most_spin_Å": 3.47, "neighbours": "3 Al at 1.85 to 1.90 Å and 1 Cd at 2.11 Å", "spin_on_each_atom": {"HSE06": 0.304, "DD-PBE0": 0.304, "r²SCAN": 0.268, "PBEsol": 0.242, "PBEsol on the mesh": 0.229}, "spin_in_its_sphere_in_HSE06": {"s": 0.007, "p": 0.212}, "isotropic_a_MHz": {"HSE06": 3.59, "DD-PBE0": 3.47, "r²SCAN": 6.74, "PBEsol": 2.29, "PBEsol on the mesh": 2.06}, "core's_part_of_a_in_HSE06_MHz": -7.77, "axial_b_MHz": {"HSE06": 7.16, "DD-PBE0": 7.15, "r²SCAN": 6.11, "PBEsol": 5.02, "PBEsol on the mesh": 4.79}, "principal_values_in_HSE06_MHz": [17.9, -4.21, -2.92], "axis_of_b_in_HSE06": "0.89 -0.21 -0.40", "quadrupole_coupling_eQVzz/h_MHz": {"HSE06": 3.18, "DD-PBE0": 3.18, "r²SCAN": 2.73, "PBEsol": 2.41, "PBEsol on the mesh": 2.37}, "η_in_HSE06": 0.11}, {"nucleus": "²⁷Al", "count": 1, "place_Å": "-3.21 -0.01 0.10", "from_the_nearest_atom_with_the_most_spin_Å": 1.89, "neighbours": "4 N at 1.87 to 1.89 Å", "spin_on_each_atom": {"HSE06": -0.002, "DD-PBE0": -0.001, "r²SCAN": -0.001, "PBEsol": 0.003, "PBEsol on the mesh": 0.002}, "spin_in_its_sphere_in_HSE06": {"s": -0.003, "p": -0.003, "d": 0.005}, "isotropic_a_MHz": {"HSE06": -14.5, "DD-PBE0": -14.4, "r²SCAN": -12.7, "PBEsol": -9.69, "PBEsol on the mesh": -7.96}, "axial_b_MHz": {"HSE06": 0.69, "DD-PBE0": 0.69, "r²SCAN": 0.55, "PBEsol": 0.54, "PBEsol on the mesh": 0.39}, "principal_values_in_HSE06_MHz": [-15.4, -15.1, -13.2], "axis_of_b_in_HSE06": "0.90 -0.39 -0.21", "quadrupole_coupling_eQVzz/h_MHz": {"HSE06": 4.36, "DD-PBE0": 4.35, "r²SCAN": 3.79, "PBEsol": 3.47, "PBEsol on the mesh": 3.35}, "η_in_HSE06": 0.72}, {"nucleus": "²⁷Al", "count": 1, "place_Å": "-0.05 1.81 2.60", "from_the_nearest_atom_with_the_most_spin_Å": 1.91, "neighbours": "4 N at 1.87 to 1.91 Å", "spin_on_each_atom": {"HSE06": -0.003, "DD-PBE0": -0.003, "r²SCAN": -0.003, "PBEsol": 0.0, "PBEsol on the mesh": 0.0}, "spin_in_its_sphere_in_HSE06": {"s": -0.003, "p": -0.004, "d": 0.003}, "isotropic_a_MHz": {"HSE06": -11.2, "DD-PBE0": -11.1, "r²SCAN": -10.0, "PBEsol": -7.41, "PBEsol on the mesh": -7.44}, "axial_b_MHz": {"HSE06": 0.48, "DD-PBE0": 0.48, "r²SCAN": 0.35, "PBEsol": 0.29, "PBEsol on the mesh": 0.33}, "principal_values_in_HSE06_MHz": [-11.8, -11.6, -10.3], "axis_of_b_in_HSE06": "-0.01 0.95 0.32", "quadrupole_coupling_eQVzz/h_MHz": {"HSE06": 5.33, "DD-PBE0": 5.32, "r²SCAN": 4.75, "PBEsol": 4.37, "PBEsol on the mesh": 4.48}, "η_in_HSE06": 0.21}, {"nucleus": "²⁷Al", "count": 1, "place_Å": "-1.61 -2.83 0.09", "from_the_nearest_atom_with_the_most_spin_Å": 1.89, "neighbours": "4 N at 1.87 to 1.89 Å", "spin_on_each_atom": {"HSE06": -0.004, "DD-PBE0": -0.003, "r²SCAN": -0.003, "PBEsol": 0.0, "PBEsol on the mesh": 0.0}, "spin_in_its_sphere_in_HSE06": {"s": -0.002, "p": -0.004, "d": 0.003}, "isotropic_a_MHz": {"HSE06": -11.0, "DD-PBE0": -10.8, "r²SCAN": -10.4, "PBEsol": -7.93, "PBEsol on the mesh": -7.9}, "axial_b_MHz": {"HSE06": 0.29, "DD-PBE0": 0.29, "r²SCAN": 0.23, "PBEsol": 0.2, "PBEsol on the mesh": 0.22}, "principal_values_in_HSE06_MHz": [-11.3, -11.2, -10.4], "axis_of_b_in_HSE06": "-0.05 0.96 -0.26", "quadrupole_coupling_eQVzz/h_MHz": {"HSE06": -3.64, "DD-PBE0": -3.63, "r²SCAN": -3.33, "PBEsol": -3.14, "PBEsol on the mesh": -3.04}, "η_in_HSE06": 0.83}, {"nucleus": "²⁷Al", "count": 2, "place_Å": "-1.66 -0.99 2.61", "from_the_nearest_atom_with_the_most_spin_Å": 1.9, "neighbours": "4 N at 1.88 to 1.90 Å", "spin_on_each_atom": {"HSE06": -0.003, "DD-PBE0": -0.003, "r²SCAN": -0.002, "PBEsol": 0.002, "PBEsol on the mesh": 0.001}, "spin_in_its_sphere_in_HSE06": {"s": -0.002, "p": -0.004, "d": 0.003}, "isotropic_a_MHz": {"HSE06": -10.3, "DD-PBE0": -10.2, "r²SCAN": -9.19, "PBEsol": -6.58, "PBEsol on the mesh": -6.91}, "axial_b_MHz": {"HSE06": 0.42, "DD-PBE0": 0.42, "r²SCAN": 0.36, "PBEsol": 0.41, "PBEsol on the mesh": 0.42}, "principal_values_in_HSE06_MHz": [-10.8, -10.6, -9.44], "axis_of_b_in_HSE06": "0.84 0.46 -0.28", "quadrupole_coupling_eQVzz/h_MHz": {"HSE06": 4.6, "DD-PBE0": 4.6, "r²SCAN": 4.12, "PBEsol": 3.86, "PBEsol on the mesh": 3.94}, "η_in_HSE06": 0.03}, {"nucleus": "²⁷Al", "count": 1, "caution": "Some of these results are doubtful; see the notes after them.", "place_Å": "3.12 -0.05 0.09", "from_the_nearest_atom_with_the_most_spin_Å": 3.81, "neighbours": "4 N at 1.88 to 1.89 Å", "spin_on_each_atom": {"HSE06": 0.002, "DD-PBE0": 0.002, "r²SCAN": 0.003, "PBEsol": 0.006, "PBEsol on the mesh": 0.006}, "spin_in_its_sphere_in_HSE06": {"s": -0.002, "d": 0.005}, "isotropic_a_MHz": {"HSE06": -9.65, "DD-PBE0": -9.62, "r²SCAN": -8.0, "PBEsol": -6.4, "PBEsol on the mesh": -3.07}, "axial_b_MHz": {"HSE06": 0.77, "DD-PBE0": 0.77, "r²SCAN": 0.76, "PBEsol": 0.83, "PBEsol on the mesh": 0.64}, "principal_values_in_HSE06_MHz": [-10.5, -10.3, -8.12], "axis_of_b_in_HSE06": "0.92 0.33 0.21", "quadrupole_coupling_eQVzz/h_MHz": {"HSE06": -2.92, "DD-PBE0": -2.93, "r²SCAN": -2.73, "PBEsol": -2.72, "PBEsol on the mesh": -2.63}, "η_in_HSE06": 0.6, "notes_on_the_results": {"caution": ["Between the one k-point and the mesh, PBEsol differs by over a third in this shell's largest hyperfine coupling, so every method is rough there."]}}], "agreement_between_methods": {"about": "Each is against HSE06. The overlap is 1 − Σ|s − s′|/Σ(|s| + |s′|) over all atoms, and is 1 where their spins are the same. The counts and the mean are over the shells above that have a principal value of 5 MHz or more in HSE06, and the mean is of the changes' sizes, in the principal value whose axis lies nearest to that of HSE06's largest. DD-PBE0 has nearly HSE06's share of exact exchange in this host, so their agreement is little test.", "DD-PBE0": {"overlap_of_the_atoms'_spins": 1.0, "shells_with_the_same_sign_of_a": "8 of 8", "same_strongest_shell": true, "mean_change_in_the_largest_principal_value_percent": 1}, "r²SCAN": {"overlap_of_the_atoms'_spins": 0.92, "shells_with_the_same_sign_of_a": "8 of 8", "same_strongest_shell": true, "mean_change_in_the_largest_principal_value_percent": 13}, "PBEsol": {"overlap_of_the_atoms'_spins": 0.81, "shells_with_the_same_sign_of_a": "8 of 8", "same_strongest_shell": true, "mean_change_in_the_largest_principal_value_percent": 37}}, "host_crystal": {"space_group": "P6_3mc", "primitive_cell_Å": ["3.1071 0.0000 0.0000", "-1.5536 2.6908 0.0000", "0.0000 0.0000 4.9789"], "supercell_matrix": [[-4, 0, 0], [1, -2, 2], [2, 5, 0]], "nearest_image_Å": 12.4}, "run_times": ["a rough start in PBEsol or PBEsol+U, an HSE06 relaxation, and the couplings in HSE06 and then in the three other methods, and in PBEsol on a mesh, in VASP (160 atoms): 4,945 s on 16 vCPUs (Intel Xeon)."]}